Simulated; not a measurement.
{"formula": "SrEuSi", "space_group": "Pnma", "property": "relaxed structure and formation energy", "method": {"name": "r²SCAN", "program": "dft", "known_error": "On alloys and other crystals with few anions or none in our tests, it missed measured formation enthalpies by 0.05 eV per atom and volumes by 1.5% on average. Its competing phases and elements may have used any of our builds. Put on one zero, their energies agreed within 0.13 meV per atom in nine of ten, but about one magnetic run in fifty ended in another state."}, "notes": ["A learned potential took the relaxation's first steps, and DFT finished it. No distortion of lower symmetry was looked for, except any that an order of spins or orbitals brings, so the crystal may be unstable against one.", "The hull is built from a list of measured and predicted phases of these elements, in the same method. Most of those were relaxed by a learned potential and then loosely by DFT, which in a few left the potential's cell as it was.", "Our list of phases has no other structure of this formula, so none was compared.", "r²SCAN puts Eu's filled 4f levels too high, which narrows the gap of a compound of divalent Eu or closes it, and its volume can be 5% too small.", "r²SCAN can choose the wrong magnetic order, or give one to a crystal that really has none."], "caution": "Some of these results are doubtful; see the notes after them.", "values": {"formation_energy_eV_per_atom": -0.504, "energy_above_hull_meV_per_atom": 0, "cohesive_energy_eV_per_atom": 3.39, "band_gap_eV": 0.09, "gap_is_direct": true, "least_direct_gap_eV": 0.09, "density_g_per_cm3": 4.7, "volume_Å3_per_atom": 31.49, "magnetic_order": "antiferromagnetic", "kind_of_order_is_decided_in_this_method": true, "net_moment_μB_per_formula_unit": 0.0, "dimensions_of_bonding": 3, "is_polar": false, "nearest_neighbours_Å": {"Eu–Si": 3.11, "Sr–Si": 3.28}, "neighbours": {"Sr": "5 Si (1 at 3.28, 2 at 3.45 and 2 at 3.65 Å) and 6 Eu (2 at 3.67, 2 at 3.78 and 2 at 3.86 Å)", "Eu": "4 Si (1 at 3.11, 2 at 3.12 and 1 at 3.13 Å), 6 Sr (2 at 3.67, 2 at 3.78 and 2 at 3.86 Å) and 2 Eu at 3.71 Å", "Si": "4 Eu (1 at 3.11, 2 at 3.12 and 1 at 3.13 Å) and 5 Sr (1 at 3.28, 2 at 3.45 and 2 at 3.65 Å)"}, "lowest_mixture_of_other_formulas": [{"formula": "Sr5Eu3Si4", "space_group": "Pm", "share_of_atoms": 0.727, "formation_energy_eV_per_atom": -0.491, "structure_is_by_analogy": true}, {"formula": "Eu5Si3", "space_group": "I4/mcm", "share_of_atoms": 0.242, "formation_energy_eV_per_atom": -0.587, "structure_is_from": "the Materials Project"}, {"formula": "Sr", "share_of_atoms": 0.03}], "energy_above_that_mixture_meV_per_atom": -5}, "structure": {"cell": {"a": 8.105, "b": 4.984, "c": 9.356}, "sites": [["Sr", "4c", 0.0236, 0.25, 0.1761], ["Eu", "4c", 0.1453, 0.25, 0.5751], ["Si", "4c", 0.261, 0.25, 0.8916]], "relaxed_in": "r²SCAN", "before_relaxation": {"source": "a calculated one from the Alexandria database", "space_group": "Pnma", "cell": {"a": 8.084, "b": 4.975, "c": 9.374}, "sites": [["Sr", "4c", 0.0244, 0.25, 0.1754], ["Eu", "4c", 0.1451, 0.25, 0.5739], ["Si", "4c", 0.261, 0.25, 0.8896]]}}, "notes_on_the_results": {"notes": ["The formation energy is relative to fcc Sr (ferromagnetic in r²SCAN, unlike the real metal; the moments lower that metal by about 8 meV per Sr atom), distorted bcc Eu (antiferromagnetic in r²SCAN) and diamond Si.", "The relaxed crystal is itself among the listed phases, one built by analogy with a form of SrCaSi.", "The band gap is direct, at Γ.", "In r²SCAN, a gap as narrow as this crystal's is often half the real one, or less."]}, "run_times": {"relaxation_and_ground_state": ["The learned potential PET-OMat, first guess at the structure, which DFT may not use (12 atoms): 12 s on 4 vCPUs (AMD EPYC).", "r²SCAN single point, 7 runs (12 atoms, spin-polarised): from 13 s (24 k-points) to 52 s (96 k-points, light settings) on 4 vCPUs, summing to 3.4 min.", "r²SCAN single point, 12 runs (spin-polarised): from 6 s (12 atoms, 90 k-points, light settings) to 37 s (12 atoms, 240 k-points) on 16 vCPUs, summing to 4.0 min.", "r²SCAN relaxation (12 atoms, 108 k-points, spin-polarised, 5 steps): 32 s on 16 vCPUs (Intel Xeon).", "r²SCAN single point with band energies, 2 runs (12 atoms, 240 k-points, spin-polarised): 25 s (bands at 191 k-points) and 42 s (bands at 25 k-points) on 16 vCPUs.", "Together these used 1.8 vCPU-hours."]}}